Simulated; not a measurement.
{"film": "amorphous In–Ga–Zn oxide (In:Ga:Zn = 4:2:3)", "defect": "one added H", "method": "Plane-wave PAW DFT in VASP 6.6.1, with the potentials In_d, Ga_d_GW, Zn, O and H, at 450 eV, in a periodic amorphous cell of about 72 metal atoms, made self-consistent at the one k-point (¼, ¼, ¼). Each run begins with a rough one in PBEsol, which in a charged cell gives a BRMIX warning, as it starts from neutral atoms. Every run is a single point at a structure that r²SCAN relaxed in our DFT code, in a cell that a learned potential had quenched. A defect's structure is a minimum from a search about one site. It needn't be the lowest there, nor its charge the stable one. The cell has one defect for about 100 O, and a uniform background cancels any charge. Its O are matched to the perfect film's by the least movement, which also names any vacant site, and a distance from the defect is from the nearest of that site and its H. r²SCAN and LAK are meta-GGAs, and HSE06 is a screened hybrid. A quadrupole coupling, as NMR sees it, is C_Q = eQV_zz/h, where V_zz is the largest principal value in size of the electric field gradient at the nucleus, with the atoms at rest and no spin. η is that tensor's asymmetry, from 0 to 1, and near 1 the sign of C_Q means little. Q is 2.85783 for ²H, −25.58 for ¹⁷O, 772 for ¹¹⁵In, 107 for ⁷¹Ga and 122 for ⁶⁷Zn, in mb (Pyykkö, Mol. Phys. 116, 1328, 2018), the last good to 8%. The cores are frozen, so their polarisation is left out. The atoms described are any H, any hydroxyl's O, the nearest metal to any H on metal and, where electrons are trapped, the nearby metal or pair of metals whose spheres gain most s electrons in r²SCAN. Beside an H, those must also match the metals that hold the electrons in our DFT code. If that leaves no O or no metal, the most changed one is added, which is that within 4 Å whose 1s level the defect moves most, up or down. In, Ga and Zn count as bonded to O within 2.65, 2.35 and 2.5 Å, and to H within 2.45, 2.2 and 2.25, and H to O within 1.3.", "film's_making": "The film is modelled by 6 cubic, periodic and stoichiometric cells of 168 atoms, with no surface and no hydrogen of their own. A learned potential cooled each from a melt, at 10 K/ps from 1,900 to 700 K, at no pressure. 2 more of this film's cells were dropped for beginning to crystallise. r²SCAN relaxed the cells to zero pressure, though a cube keeps a shear stress of about 1 GPa, and aged them: it put a vacancy (neutral, and +2) or a proton at each O, or a hydride beside each metal atom, relaxed, undid that and relaxed again, and kept any form that was over 0.04 eV lower with no O–O or metal–metal bond. A wider search can still find lower ones. A sputtered or ALD film isn't made so, and its structure may differ.", "known_errors": "Against PySCF's r²SCAN with all electrons in 11 small molecules, the gradients at In, Ga and Zn were on average 10 to 12% too small with the usual potentials, and 2 to 4% with semicore ones, which free the next s and p shells. With either they were about 4% too small at O, and 3% too large at H. In four cells of amorphous InGaZnO₄, semicore potentials raised In's by 10%, Ga's by 9% and Zn's by 4%. No value here is corrected for that. In five defects' cells with the usual potentials, a cutoff of 600 eV or four k-points moved an element's in r²SCAN by under 1% on average. No larger cell was tried, and no second code has repeated a film.", "lab_check": "Against seven measured couplings of Zn, Ga and O in crystalline oxides and hydroxides, r²SCAN's median miss was 20%, which misses our bar of 15%, LAK's 20% and HSE06's 18%. r²SCAN's were 20 to 26% too small at three Ga, 43% at the one Zn, and up to 17% too large at three O. With semicore potentials, which we tried afterwards, its median miss was 18%. We found none at In or H, or in a film.", "series": "Quadrupole couplings: added H atoms in amorphous In–Ga–Zn oxide (In:Ga:Zn = 4:2:3)", "cell": {"name": "cell 3, site 147", "atoms_with_no_defect": "In32 Ga16 Zn24 O96", "side_Å": 13.0, "film's_density_g/cm³": 6.04}, "charge": "−1", "hydrogen_is": "H on metal", "atoms_within_4_Å_of_the_defect_or_described_below,_by_their_numbers_in_this_cell,_xyz_in_Å": "H 168: 0.00 0.00 0.00; In 23: -0.30 1.74 -0.63; In 31: 1.04 -1.13 1.15; O 155: -0.08 0.10 -2.64; O 164: 0.77 0.44 2.62; O 147: -2.13 1.84 0.64; O 110: 2.80 0.51 0.71; O 119: 0.32 2.84 1.19; O 90: 1.85 -2.49 -0.24; O 146: 1.67 2.16 -1.62; O 145: -0.28 -2.38 2.14; O 142: -3.30 -0.97 -0.05; Zn 52: -0.82 -1.61 -2.95; Zn 62: 2.12 2.24 1.64; In 4: -0.68 1.87 2.98; O 83: -1.33 2.60 -2.27; Ga 41: -3.60 0.81 0.34; Ga 32: 3.40 1.37 -0.83; O 86: 3.20 0.00 -2.13; In 5: 1.72 0.94 -3.41; Zn 49: 3.39 -1.74 -1.05", "about_this_form": ["This form came from a search for H on metal, which usually isn't the lowest at this charge: in r²SCAN a hydroxyl beside a metal–metal bond is often lower.", "The film doesn't go back once this defect is undone, so its changes include a lasting rearrangement."], "nuclei": [{"nucleus": "²H of atom 168", "is": "an H on metal", "neighbours_(and_how_many_O_each_metal_has)": "In at 1.87 Å (5 O), In at 1.91 Å (5 O); nearest O at 2.65 and 2.77 Å", "C_Q_MHz": {"r²SCAN": 0.068, "LAK": 0.071, "HSE06": 0.071}, "η": {"r²SCAN": 0.12, "LAK": 0.12, "HSE06": 0.13}}, {"nucleus": "¹⁷O of atom 155", "is": "the most changed O within 4 Å", "neighbours_(and_how_many_O_each_metal_has)": "Zn at 1.88 Å (4 O), In at 2.12 Å (6 O), In at 2.17 Å (6 O), In at 2.60 Å (5 O)", "from_the_defect_Å": 2.65, "in_the_perfect_film": "Zn at 1.87 Å (3 O), In at 2.08 Å (5 O), In at 2.14 Å (6 O)", "moved_from_there_Å": 2.07, "in_the_perfect_film_in_r²SCAN": {"C_Q_MHz": 5.54, "η": 0.31}, "C_Q_MHz": {"r²SCAN": -2.09, "LAK": -1.94, "HSE06": -2.14}, "η": {"r²SCAN": 0.44, "LAK": 0.49, "HSE06": 0.4}}, {"nucleus": "¹¹⁵In of atom 23", "is": "the nearest metal to an H on metal", "neighbours": "O at 2.12, 2.22, 2.23, 2.24 and 2.60 Å; H at 1.87 Å; nearest metal Zn at 3.36 Å", "from_the_defect_Å": 1.87, "in_the_perfect_film": "O at 2.08, 2.12, 2.14, 2.18 and 2.29 Å; nearest metal Zn at 3.30 Å", "moved_from_there_Å": 0.13, "in_the_perfect_film_in_r²SCAN": {"C_Q_MHz": -101, "η": 0.87}, "C_Q_MHz": {"r²SCAN": -173, "LAK": -172, "HSE06": -180}, "η": {"r²SCAN": 0.58, "LAK": 0.56, "HSE06": 0.6}}], "other_atoms_within_4_Å": {"columns": "the atom (and its neighbours), its distance from the defect in Å, C_Q in MHz in the perfect film in r²SCAN, the same here in r²SCAN, LAK and HSE06, and η here in r²SCAN", "rows": ["In 31 (5 O and 1 H, was 6 O) 1.91 95 102 102 114 0.81", "O 164 (In3Zn) 2.77 4.30 4.16 3.89 4.38 0.18", "O 147 (InGaZn) 2.89 3.46 3.42 3.14 3.57 0.15", "O 110 (InGa2Zn) 2.94 -1.51 -1.64 -1.58 -1.72 0.78", "O 119 (In3Zn) 3.10 -2.16 -1.70 -1.67 -1.75 0.84", "O 90 (InZn2) 3.11 5.48 5.74 5.41 5.92 0.59", "O 146 (In3Ga) 3.17 2.18 -1.94 -1.93 -1.97 0.41", "O 145 (In3) 3.22 5.49 5.34 4.87 5.66 0.27", "O 142 (InGa2) 3.44 4.97 4.90 4.56 5.10 0.70", "Zn 52 (4 O, was 3 O) 3.46 53.1 -32.4 -32.5 -34.2 0.92", "Zn 62 (5 O) 3.49 16.3 16.0 16.4 16.5 0.84", "In 4 (5 O) 3.58 321 329 327 345 0.79", "O 83 (In2Zn2) 3.70 -2.08 2.91 2.74 2.98 0.49", "Ga 41 (4 O) 3.71 14.3 14.5 14.5 15.2 0.17", "Ga 32 (5 O) 3.76 14.2 13.8 14.0 14.5 0.77", "O 86 (In2GaZn) 3.85 2.18 1.80 1.63 1.91 0.52", "In 5 (6 O, was 5 O) 3.93 191 -96 -95 -102 0.97", "Zn 49 (4 O) 3.95 -26.8 -24.3 -24.5 -25.4 0.62"]}, "run_times": ["r²SCAN ground state, with core levels and field gradients, in VASP, 2 runs (168 to 169 atoms): 552 to 706 s each on 16 vCPUs (AMD EPYC, Intel Xeon).", "LAK ground state, with core levels and field gradients, in VASP (169 atoms): 1,085 s on 16 vCPUs (AMD EPYC).", "HSE06 ground state, with core levels and field gradients, in VASP (169 atoms): 4,100 s on 16 vCPUs (AMD EPYC)."]}